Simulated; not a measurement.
{"formula": "CsAg2OsBr8", "space_group": "P-1", "property": "magnetic ground state among collinear orders", "method": {"name": "r²SCAN+rVV10", "program": "dft", "known_error": "On oxides and halides that come out as metals without a U in our tests, it told rightly whether a magnet has a net moment or is an antiferromagnet in 25 of 44, and gave moments to 32 of 38 that have no magnetic order. Its competing phases and elements may have used any of our builds. Put on one zero, their energies agreed within 0.13 meV per atom in nine of ten, but about one magnetic run in fifty ended in another state."}, "notes": ["The moments are spins alone, and a site's is that within a sphere whose radius is about 0.4 of its atom's shortest bond. That holds only a third to three quarters of a 4d or 5d ion's spin.", "A label such as Br1 counts that element's sites, in the structure's order.", "The values with spin–orbit coupling rest on a further run, with no atom moved and the spins started along c. All the others leave it out.", "Without a U, r²SCAN+rVV10 can turn an insulating oxide or halide with moments into a metal.", "The magnetic orders were compared without spin–orbit coupling, which is strong on Os, and can change which is lowest.", "r²SCAN+rVV10 can give a metal moments that are too large, or that the real one lacks, and can choose the wrong order."], "caution": "Some of these results are doubtful; see the notes after them.", "structure": {"cell": {"a": 6.699, "b": 6.795, "c": 8.175, "alpha": 77.81, "beta": 84.7, "gamma": 89.42}, "sites": [["Cs", "1a", 0, 0, 0], ["Ag", "2i", 0.4734, 0.5001, 0.7727], ["Os", "1g", 0, 0.5, 0.5], ["Br", "2i", 0.0206, 0.5447, 0.7922], ["Br", "2i", 0.1916, 0.815, 0.3981], ["Br", "2i", 0.3163, 0.3035, 0.5228], ["Br", "2i", 0.4877, 0.2187, 0.0498]], "relaxed_in": "r²SCAN+rVV10", "starting_structure": "a calculated one from the Alexandria database"}, "values": {"magnetic_order": "antiferromagnetic", "kind_of_order_is_decided_in_this_method": true, "net_moment_μB_per_formula_unit": 0.0, "site_moments_μB": {"Os": [1.35, -1.35], "Br1": [0.04, -0.04], "Br2": [0.09, -0.09], "Br4": [0.04, -0.04]}, "with_spin_orbit": {"sizes_of_spin_moments_μB": {"Os": 1.25}}, "without_it_on_the_same_k_points": {"sizes_of_spin_moments_μB": {"Os": 1.35}}, "list_of_orders": [{"order": "the ground state's order (spins opposed in all of the Os–Os pairs at 6.70 Å, all at 6.80 Å and none at 8.17 Å)", "energy_meV_per_magnetic_atom": -17.1}, {"order": "spins opposed in none of the Os–Os pairs at 6.70 Å, all at 6.80 Å and none at 8.17 Å", "energy_meV_per_magnetic_atom": -15.3}, {"order": "spins opposed in none of the Os–Os pairs at 6.70 Å, all at 6.80 Å and all at 8.17 Å", "energy_meV_per_magnetic_atom": -11.3}, {"order": "spins opposed in all of the Os–Os pairs at 6.70 Å, all at 6.80 Å and all at 8.17 Å", "energy_meV_per_magnetic_atom": -9.5}, {"order": "parallel spins", "energy_meV_per_magnetic_atom": 0}]}, "ground_state": {"method": "r²SCAN+rVV10", "program": "dft", "energy_above_hull_meV_per_atom": 42}, "notes_on_the_results": {"notes": ["By their coarse meshes of k-points, the list's energies can be several meV off.", "The crystal's relaxation moved far from the starting structure.", "Spins are opposed in all of the Os–Os pairs at 6.70 Å and in all at 6.80 Å. The spins form alternating (1 −1 0) layers, 4.7 Å apart. With its spins parallel, the net moment is 2.45 μB per formula unit, which counts the spin outside the spheres too.", "This is the lowest state found from 18 collinear starts. The list's distances and energies, per Os, are from rougher runs with fewer k-points, on the structure relaxed from parallel spins. With the full k-points, and relaxed only where that promised a gain, this state lies 18.0 meV per Os below parallel spins. Relaxing this order promised next to no gain, so its structure is the one to which the parallel start relaxed. The list leaves out further states, from 0.0 up."]}}